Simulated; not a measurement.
{"formula": "YNbON2", "space_group": "P1", "property": "band gap", "method": {"name": "HSE06, without phonons or spin–orbit coupling, but for the values that name the coupling", "program": "dft", "known_error": "In our tests on 25 oxides of early transition metals to which it gave 2 to 4 eV, HSE06 missed the measured gap, mostly an edge of absorption, by 0.4 eV on average, and was usually too wide."}, "notes": ["HSE06's band edges were sought on its k-mesh, at points where the ground state's bands lie at or near their edges, and where its own levels pointed to a narrower gap. So a place that symmetry doesn't fix is usually taken from those bands, and is only rough.", "Coordinates of k are in the reciprocal axes of the conventional cell."], "values": {"band_gap_eV": 2.32, "gap_type": "indirect", "valence_top_at": "zone-boundary point k = (0.5, 0, 0.5)", "conduction_bottom_at": "zone-boundary point k = (0, 0, 0.5)", "least_direct_gap_eV": 2.66, "least_direct_gap_at": "near k = (0.06, 0.06, 0.33)", "band_gap_with_spin_orbit_eV": 2.32}, "structure": {"cell": {"a": 7.886, "b": 7.897, "c": 7.991, "alpha": 87.7, "beta": 89.93, "gamma": 89.83}, "sites": [["Y", "1a", 0, 0, 0], ["Y", "1a", 0.0062, 0.4929, 0.0077], ["Y", "1a", 0.0036, 0.9844, 0.5162], ["Y", "1a", 0.0112, 0.5124, 0.5017], ["Y", "1a", 0.4997, 0.4205, 0.4596], ["Y", "1a", 0.5087, 0.9437, 0.438], ["Y", "1a", 0.5046, 0.4349, 0.9483], ["Y", "1a", 0.5149, 0.9324, 0.9611], ["Nb", "1a", 0.2474, 0.2059, 0.2197], ["Nb", "1a", 0.2511, 0.2077, 0.7183], ["Nb", "1a", 0.2596, 0.734, 0.7208], ["Nb", "1a", 0.2701, 0.7162, 0.2128], ["Nb", "1a", 0.7411, 0.6977, 0.2235], ["Nb", "1a", 0.7415, 0.7132, 0.714], ["Nb", "1a", 0.7617, 0.2268, 0.7132], ["Nb", "1a", 0.774, 0.227, 0.2289], ["O", "1a", 0.0086, 0.7502, 0.1558], ["O", "1a", 0.0111, 0.6344, 0.7655], ["O", "1a", 0.1988, 0.4644, 0.2907], ["O", "1a", 0.3227, 0.4615, 0.6861], ["O", "1a", 0.5047, 0.2914, 0.2023], ["O", "1a", 0.507, 0.1783, 0.8147], ["O", "1a", 0.693, 0.9627, 0.1858], ["O", "1a", 0.8162, 0.9612, 0.7882], ["N", "1a", 0.0067, 0.1382, 0.268], ["N", "1a", 0.0072, 0.2536, 0.6691], ["N", "1a", 0.2, 0.7598, 0.489], ["N", "1a", 0.1975, 0.9636, 0.7862], ["N", "1a", 0.2072, 0.2701, 0.9896], ["N", "1a", 0.3096, 0.6563, 0.987], ["N", "1a", 0.3164, 0.9641, 0.1831], ["N", "1a", 0.3165, 0.1689, 0.4906], ["N", "1a", 0.5059, 0.6731, 0.3001], ["N", "1a", 0.5076, 0.7904, 0.6981], ["N", "1a", 0.6967, 0.1612, 0.4903], ["N", "1a", 0.6975, 0.4651, 0.684], ["N", "1a", 0.7081, 0.6666, 0.9863], ["N", "1a", 0.8049, 0.2582, 0.99], ["N", "1a", 0.8179, 0.4638, 0.2851], ["N", "1a", 0.8147, 0.7656, 0.4858]], "relaxed_in": "r²SCAN", "starting_structure": "a calculated one from the Open Quantum Materials Database"}, "ground_state": {"method": "r²SCAN", "program": "dft", "energy_above_hull_meV_per_atom": 48, "band_gap_eV": 1.64, "magnetic_order": "none"}, "notes_on_the_results": {"notes": ["Spin–orbit coupling doesn't change the gap in r²SCAN on this structure, and so is taken not to change HSE06's."]}, "run_times": {"this_property": ["HSE06 single point with band energies (40 atoms, 16 k-points, bands at 1 k-point): 33 s on 32 vCPUs (AMD EPYC).", "r²SCAN+SOC single point with band energies (40 atoms, 16 k-points, with a search for the band edges over many further k-points): 3.4 min on 16 vCPUs (AMD EPYC).", "Together these used 72 vCPU-minutes.", "Of these, the runs added for a study of the band edges with spin–orbit coupling (methods run: r²SCAN+SOC) used 55 vCPU-minutes.", "A calculation may also rest on runs that weren't added for it."]}}